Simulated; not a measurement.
{"material": "amorphous Ga₉₅Zn₅ oxide", "nominal_atomic_percent": {"Ga": 38.38, "O": 59.6, "Zn": 2.02}, "how_its_cells_were_made": "The learned potential PET-MAD-S 1.6 cooled 6 melts of about 99 atoms (starting temperature 2600 to 3200 K) at 58 to 71 K/ps, with its pressure corrected to DFT's, to 45% of their starting temperature, and then to 300 K in a few ps. VASP, in r²SCAN+rVV10 without spin, then relaxed each glass's atoms and volume at 0 K. Springs kept the hot anions from pairing. So fast a quench leaves more disorder than a real glass has, and the composition may really crystallise or unmix.", "cell": "Number 5 of 6. One cell's values scatter about the glass's.", "atoms_in_the_cell": {"Ga": 38, "O": 59, "Zn": 2}, "structure": {"method": "A learned potential's quench, last relaxed in r²SCAN+rVV10 by our DFT code.", "cubic_cell_side_angstrom": 10.434, "positions_angstrom": {"Ga": [[8.76, 6.12, 8.49], [3.73, 6.86, 9.19], [4.45, 4.09, 8.52], [5.65, 6.21, 3.26], [4.72, 3.52, 1.44], [6.96, 1.86, 3.8], [6.62, 5.62, 0.17], [0.56, 8.8, 2.35], [1.09, 4.35, 7.51], [2.58, 0.86, 1.67], [2.13, 3.56, 3.51], [7.61, 8.44, 1.94], [0.67, 6.61, 4.47], [3.49, 5.56, 5.95], [9.45, 9.37, 5.77], [0.84, 6.72, 10.14], [1.21, 7.62, 7.3], [9.37, 4.03, 3.61], [9.51, 9.15, 9.03], [1.13, 1.54, 9.41], [6.84, 4.12, 5.73], [10.02, 1.54, 1.95], [1.79, 0.53, 6.63], [4.11, 0.5, 4.02], [2.09, 3.91, 0.15], [4.47, 1.15, 9.12], [3.4, 8.08, 3.83], [9.33, 4.2, 0.59], [8.21, 6.49, 5.18], [4.47, 9.1, 1.14], [6.41, 9.08, 4.79], [9.49, 2.12, 6.19], [4.18, 2.62, 5.97], [6.59, 8.5, 9.66], [6.74, 1.08, 1.15], [6.1, 6.51, 7.2], [4.04, 9.08, 6.92], [2.59, 6.17, 1.85]], "O": [[0.58, 3.07, 6.33], [1.62, 2.11, 0.69], [3.31, 1.02, 5.64], [4.0, 3.16, 10.15], [4.47, 9.08, 5.08], [0.87, 0.18, 2.11], [2.22, 9.15, 6.69], [5.84, 2.68, 5.13], [7.11, 7.3, 0.62], [2.93, 4.87, 7.7], [1.12, 3.35, 9.04], [7.77, 10.1, 5.67], [2.48, 0.98, 8.31], [9.72, 5.38, 4.76], [0.12, 5.85, 8.02], [1.76, 6.45, 5.98], [5.66, 5.12, 1.68], [3.1, 3.87, 5.12], [8.36, 2.87, 4.79], [0.34, 2.87, 3.14], [5.28, 4.9, 6.62], [4.33, 7.29, 7.38], [6.59, 7.88, 3.33], [1.59, 5.5, 3.31], [6.95, 5.33, 4.29], [7.88, 5.35, 6.81], [5.84, 2.31, 2.21], [4.19, 6.44, 4.46], [0.51, 5.03, 0.53], [10.0, 8.53, 7.32], [5.94, 0.29, 3.91], [3.5, 9.75, 2.68], [1.43, 7.6, 1.26], [6.82, 7.6, 5.87], [1.54, 8.23, 3.87], [1.99, 7.63, 8.95], [10.19, 0.38, 9.24], [8.18, 1.21, 2.45], [4.08, 7.35, 2.15], [9.38, 2.36, 0.37], [3.05, 4.18, 1.94], [5.31, 5.56, 9.24], [9.51, 7.84, 4.74], [4.74, 2.48, 7.72], [8.48, 4.52, 2.14], [8.17, 1.91, 7.44], [3.82, 0.31, 0.32], [4.75, 8.24, 9.94], [7.77, 9.79, 9.05], [9.61, 7.48, 9.78], [9.26, 9.0, 2.0], [3.17, 1.89, 3.11], [0.06, 0.5, 5.86], [7.22, 7.21, 8.47], [8.11, 4.86, 9.77], [5.16, 10.21, 7.87], [6.33, 9.68, 1.17], [2.82, 5.75, 10.42], [6.37, 1.58, 9.87]], "Zn": [[6.97, 0.34, 7.37], [8.38, 1.58, 9.32]]}}, "density": {"method": "The volume that VASP's r²SCAN+rVV10 gave after the learned potential's quench.", "known_error": "It was 4% from the measured density (root mean square) in 45 oxide glasses and dense films.", "g_per_cm3": 5.44}, "thermal_conductivity": {"method": "Calculated by the harmonic theory of Allen and Feldman, in r²SCAN+rVV10 without spin, by our plane-wave PAW DFT code. That relaxed the cell's atoms again at its volume, to 0.003 eV/Å, and found its force constants by perturbation theory, at 500 eV and Γ. They were interpolated to 4×4×4 wavevectors, with the long-ranged forces of the Born charges. A mode's diffusivity sums its couplings to the others by the heat flux, and we gave that sum's delta function a Gaussian's standard deviation of 1.1 meV, which is four spacings of the lower half of the modes. The modes have Bose–Einstein statistics, and the structure is frozen at every temperature. Anharmonicity, the long free paths of sound waves, any electrons' heat and a film's interfaces are left out.", "known_error": "It usually reads low, and it failed its check on films. For about 55 bulk oxide glasses at room temperature, it gave a median 0.8 of the measured value, and 0.65 to 1.1 for eight in ten. About a quarter of those were measured as diffusivities, which we multiplied by our own heat capacities. For 19 oxide and nitride films the median was 0.8 too, but that range was 0.5 to 1.6, and it predicted the changes between one laboratory's films no better than assuming none. In–Zn and In–Ga–Zn oxides read 0.45 to 0.75, and no oxide of Hf or Zr could be checked. Other temperatures are nearly unchecked, and the cold values can be much lower still, as Si₃N₄'s was at 100 K.", "at_300_k_w_per_m_k": 0.973, "along_x_y_and_z_at_300_k_w_per_m_k": [1.0, 0.979, 0.936], "by_temperature_w_per_m_k": {"100 K": 0.53, "150 K": 0.713, "200 K": 0.833, "250 K": 0.915, "300 K": 0.973, "400 K": 1.04, "500 K": 1.08, "600 K": 1.11}}, "dielectric_response": {"method": "Perturbation theory in r²SCAN+rVV10 by our DFT code, on a shifted 2×2×2 mesh, with the ions' part from the harmonic modes at Γ. One soft mode can dominate that part in a cell.", "known_error": "These weren't themselves checked against measurements. In 356 oxide cells both constants were a median 2% above those of a method in VASP, whose static constant erred by about 25% against measured oxides. That one was 1.6 to 1.8 times too high for five of nine films with much La or Zr, and only 0.4 to 0.6 of the four highest measured constants, those of Nb₂O₅, SrTa₂O₆, LaLuO₃ and a bismuth borate.", "electronic_dielectric_constant": 3.71, "static_dielectric_constant": 12.5, "mean_born_charges_e": {"Ga": 3.01, "O": -2.01, "Zn": 2.14}}, "run_times": ["r²SCAN+rVV10 relaxation, perturbation theory with a field and Allen–Feldman sums in our DFT code (99 atoms): 555 s on 16 vCPUs (AMD EPYC)."]}